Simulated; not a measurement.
{"formula": "C16H16N2O4S", "space_group": "P2_1", "property": "Bader charges", "method": {"name": "r²SCAN+rVV10, with Bader's analysis of the density", "program": "our DFT code", "known_error": "In our tests on over 100 crystals, our DFT code's and VASP's mean charges of an element differed by 0.01 e in the median, and by about 0.3 e at most, in perchlorates, where our DFT code's match a calculation with all the electrons."}, "notes": ["Sites are numbered by element in the order of the structure's list, and are given only where an element's atoms differ by 0.05 e or more.", "A Bader charge is not an oxidation state: in a salt it's usually smaller, and in an alloy it also counts how the atoms share the space.", "Our own script averages the atoms' charges, and gives any maximum of the density on a bond between two like atoms of a non-metal or metalloid to those atoms.", "The remaining notes are on the crystal's structure and ground state.", "In a crystal of molecules, the gap in r²SCAN+rVV10 was typically 35 to 45% narrower than by G₀W₀ in our tests."], "values": {"mean_charges_e": {"C": 0.09, "H": 0.1, "O": -0.9, "N": -0.47, "S": 1.38}, "charges_of_unlike_sites_e": {"C1": -0.19, "C2": -0.04, "C3": 1.54, "C4": 0.03, "C5": -0.21, "C6": 0.01, "C7": -0.04, "C8": 0.21, "C9": 0.39, "C10": -0.04, "C11": 0.0, "C12": 0.01, "C13": -0.06, "C14": -0.01, "C15": -0.05, "C16": -0.04, "H1": 0.04, "H2": 0.09, "H3": 0.05, "H4": 0.05, "H5": 0.12, "H6": 0.16, "H7": 0.12, "H8": 0.02, "H9": 0.48, "H10": 0.02, "H11": 0.11, "H12": 0.15, "H13": 0.06, "H14": 0.05, "H15": 0.06, "H16": 0.03, "O1": -0.51, "O2": -1.25, "O3": -0.5, "O4": -1.33, "N1": -1.29, "N2": 0.35}, "mean_basin_volumes_Å3": {"C": 10.0, "H": 5.9, "O": 16.9, "N": 10.3, "S": 16.8}}, "structure": {"cell": {"a": 5.33, "b": 7.894, "c": 17.367, "beta": 95.68}, "sites": [["C", "2a", 0.0049, 0, 0.2418], ["C", "2a", 0.0432, 0.5021, 0.4654], ["C", "2a", 0.0443, 0.325, 0.7275], ["C", "2a", 0.0951, 0.0459, 0.8718], ["C", "2a", 0.0996, 0.7425, 0.8649], ["C", "2a", 0.1022, 0.2304, 0.0902], ["C", "2a", 0.101, 0.5043, 0.5453], ["C", "2a", 0.1131, 0.5325, 0.0865], ["C", "2a", 0.15, 0.5668, 0.3302], ["C", "2a", 0.2029, 0.5795, 0.4172], ["C", "2a", 0.2027, 0.898, 0.8474], ["C", "2a", 0.21, 0.3776, 0.0654], ["C", "2a", 0.3183, 0.5849, 0.5779], ["C", "2a", 0.3325, 0.4447, 0.2969], ["C", "2a", 0.4199, 0.661, 0.45], ["C", "2a", 0.4766, 0.664, 0.5297], ["H", "2a", 0.0256, 0.9415, 0.4186], ["H", "2a", -0.0069, 0.0942, 0.2877], ["H", "2a", 0.0433, 0.0227, 0.6837], ["H", "2a", 0.1266, 0.9385, 0.5592], ["H", "2a", 0.1694, 0.1686, 0.8584], ["H", "2a", 0.1866, 0.0126, 0.2183], ["H", "2a", 0.1775, 0.1082, 0.0757], ["H", "2a", 0.2871, 0.4297, 0.2347], ["H", "2a", 0.336, 0.7797, 0.2847], ["H", "2a", 0.3226, 0.3203, 0.3236], ["H", "2a", 0.3632, 0.9012, 0.8139], ["H", "2a", 0.3686, 0.373, 0.0312], ["H", "2a", 0.3657, 0.5852, 0.6402], ["H", "2a", 0.3531, 0.2275, 0.4463], ["H", "2a", 0.4528, 0.2214, 0.5867], ["H", "2a", 0.5256, 0.4911, 0.3082], ["O", "2a", 0.1756, 0.8214, 0.0929], ["O", "2a", 0.261, 0.2743, 0.7218], ["O", "2a", 0.4153, 0.6729, 0.0251], ["O", "2a", 0.4628, 0.6186, 0.7897], ["N", "2a", 0.1631, 0.7324, 0.2927], ["N", "2a", 0.2425, 0.6861, 0.0665], ["S", "2a", 0.2506, 0.5555, 0.8318]], "relaxed_in": "r²SCAN+rVV10", "starting_structure": "a measured one from the Crystallography Open Database"}, "ground_state": {"method": "r²SCAN+rVV10", "program": "our DFT code", "energy_above_hull_meV_per_atom": 293, "magnetic_order": "none"}, "run_times": {"this_property": ["Our DFT code, r²SCAN+rVV10 single point with Bader charges (78 atoms, 56 k-points): 79 s on 16 vCPUs (Intel Xeon)."]}}